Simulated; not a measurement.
{"formula": "NaCa2OsO6", "space_group": "P2_1/c", "property": "plasma frequency and Fermi velocity", "method": {"name": "r²SCAN", "program": "The DFT code and BoltzTraP2 26.3.1", "known_error": "In our tests on 28 metals, its plasma frequencies missed the measured ones by 13% in the median and were mostly too high, most of all in the magnets Fe and FeSn, at 1.7 and 2.6 times the measured."}, "notes": ["BoltzTraP2 interpolated the bands from 617 irreducible k-points. The sums over the Fermi surface are at 300 K, without spin–orbit coupling. The plasma frequency is Drude's, unscreened. All electrons are taken to have one mean free path λ, which isn't calculated. Correlations that make electrons heavier are left out.", "These are the figures of the magnetic order that is given, and can change much with that order.", "The remaining notes are on the crystal's structure and ground state.", "Without a U, r²SCAN can turn an insulating oxide or halide with moments into a metal.", "The magnetic orders were compared without spin–orbit coupling, which is strong on Os, and can change which is lowest.", "r²SCAN can give a metal moments that are too large, or that the real one lacks, and can choose the wrong order."], "caution": "Some of these results are doubtful; see the notes after them.", "values": {"plasma_frequency_eV": 0.38, "rms_fermi_velocity_1e5_m_per_s": 0.77, "resistivity_times_mean_free_path_1e-16_ohm_m2": 286, "lowest_plasma_frequency_eV": 0.32, "highest_plasma_frequency_eV": 0.44, "resistivity_times_mean_free_path_along_best_axis_1e-16_ohm_m2": 214, "resistivity_times_mean_free_path_along_worst_axis_1e-16_ohm_m2": 387, "spin_polarisation_of_current_percent": 100}, "structure": {"cell": {"a": 5.445, "b": 5.789, "c": 9.437, "beta": 123.55}, "sites": [["Na", "2a", 0, 0, 0], ["Ca", "4e", 0.2196, 0.0708, 0.7396], ["Os", "2d", 0.5, 0, 0.5], ["O", "4e", 0.1639, 0.1708, 0.4507], ["O", "4e", 0.2772, 0.7309, 0.4306], ["O", "4e", 0.3925, 0.052, 0.2741]], "relaxed_in": "r²SCAN", "starting_structure": "a calculated one from the Alexandria database"}, "ground_state": {"method": "r²SCAN", "program": "dft", "energy_above_hull_meV_per_atom": 0, "magnetic_order": "ferromagnetic", "kind_of_order_is_decided_in_this_method": false}, "notes_on_the_results": {"notes": ["The plasma frequency is 0.44 eV along b, 0.35 at 4° from c and 0.32 at 4° from the normal to the bc plane, with a root mean square of 0.38.", "The resistivity times λ is 214 × 10⁻¹⁶ Ω m² along b, 310 at 4° from c and 387 at 4° from the normal to the bc plane, with a harmonic mean of 286.", "The mean plasma frequency is 0.38 eV for the majority spin and 0.00 eV for the minority spin, which add in squares. In these sums the two spins have 0.11 and 0.00 states per eV and atom. With one relaxation time, the current's spin polarisation is 100%, in favour of the majority spin.", "In this method it has few carriers, whose number rests on a slight overlap of the bands, so these figures are only rough.", "The remaining notes are on the crystal's structure and ground state.", "The magnetic order is undecided, since the lowest states are too close to rank with confidence."]}, "run_times": {"this_property": ["r²SCAN single point with band energies, 5 runs (20 atoms, 400 k-points, spin-polarised): from 75 s (bands at 248 k-points) to 2.5 min (bands at 617 k-points) on 16 vCPUs (Intel Xeon), summing to 9.1 min.", "BoltzTraP2, band interpolation and Boltzmann transport, 3 runs (20 atoms, 9 bands): from 4 s (90 irreducible k-points) to 6 s (617 irreducible k-points) on 4 vCPUs (AMD EPYC), summing to 14 s.", "Together these used 2.4 vCPU-hours."]}}